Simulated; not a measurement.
{"material": "amorphous Si₆₅Al₂₁B₁₄ oxide", "nominal_atomic_percent": {"Al": 7.43, "B": 4.96, "O": 64.6, "Si": 23.01}, "how_its_cells_were_made": "The learned potential PET-MAD-S 1.6 cooled 6 melts of about 98 atoms (starting temperature 3900 to 4500 K) at 110 to 120 K/ps, with its pressure corrected to DFT's, to 45% of their starting temperature, and then to 300 K in a few ps. VASP, in r²SCAN+rVV10 without spin, then relaxed each glass's atoms and volume at 0 K. Springs kept the hot anions from pairing. So fast a quench leaves more disorder than a real glass has, and the composition may really crystallise or unmix.", "cell": "Number 3 of 6. One cell's values scatter about the glass's.", "atoms_in_the_cell": {"Al": 8, "B": 4, "O": 64, "Si": 23}, "structure": {"method": "A learned potential's quench, last relaxed in r²SCAN+rVV10 by our DFT code.", "cubic_cell_side_angstrom": 10.844, "positions_angstrom": {"Al": [[7.91, 9.19, 4.38], [4.31, 3.72, 9.35], [6.74, 4.02, 4.45], [4.91, 7.92, 4.92], [9.2, 10.44, 2.38], [5.04, 5.7, 2.47], [0.69, 2.47, 0.14], [3.01, 4.31, 7.18]], "B": [[10.7, 9.02, 4.58], [9.99, 4.64, 6.44], [4.23, 1.03, 5.29], [2.26, 2.54, 1.98]], "O": [[9.2, 5.44, 7.17], [10.48, 7.67, 4.6], [6.48, 1.74, 1.72], [8.75, 9.14, 5.91], [4.48, 2.05, 4.44], [6.4, 6.17, 1.48], [9.84, 9.76, 3.8], [9.53, 0.74, 6.6], [4.9, 9.31, 7.46], [6.26, 8.71, 0.93], [2.53, 3.24, 3.14], [5.07, 4.35, 3.65], [2.1, 10.36, 3.12], [7.78, 2.12, 10.34], [2.05, 3.45, 0.81], [2.99, 0.47, 5.39], [2.93, 0.02, 8.32], [4.23, 9.13, 9.95], [5.3, 0.64, 6.04], [4.2, 10.04, 1.54], [8.98, 7.12, 9.17], [2.7, 8.15, 8.02], [3.04, 1.46, 1.59], [1.96, 5.51, 7.82], [3.41, 4.96, 10.11], [9.14, 1.44, 2.52], [3.11, 4.06, 5.51], [5.94, 0.18, 10.55], [0.92, 9.61, 5.24], [8.15, 4.03, 1.22], [7.25, 10.54, 7.42], [1.2, 5.88, 0.64], [0.22, 7.53, 7.64], [1.12, 6.06, 3.29], [6.25, 9.14, 5.26], [1.29, 1.52, 9.71], [6.81, 6.26, 7.95], [10.0, 3.29, 6.67], [3.1, 2.79, 8.25], [9.55, 9.6, 8.37], [0.01, 1.84, 4.59], [0.54, 8.14, 1.79], [7.77, 8.12, 3.01], [3.49, 8.86, 4.81], [7.54, 10.66, 3.22], [0.71, 1.97, 1.96], [3.5, 5.52, 1.81], [7.79, 5.11, 3.61], [5.01, 6.59, 6.02], [1.88, 6.92, 5.73], [7.3, 2.4, 4.19], [5.24, 2.73, 10.36], [0.27, 8.45, 10.06], [5.27, 7.35, 3.25], [1.14, 1.6, 7.04], [8.12, 4.61, 9.48], [4.68, 4.66, 7.84], [1.71, 10.17, 0.59], [10.79, 5.14, 5.45], [9.91, 10.12, 0.89], [9.69, 6.11, 1.89], [10.01, 3.85, 3.05], [10.15, 3.3, 10.56], [6.54, 4.4, 6.08]], "Si": [[2.39, 9.98, 4.67], [0.42, 6.53, 1.9], [7.45, 1.44, 2.96], [10.44, 2.33, 3.12], [2.59, 5.04, 0.61], [2.1, 1.42, 8.34], [2.75, 10.72, 1.71], [8.58, 3.53, 10.58], [3.63, 9.39, 8.46], [0.66, 6.43, 4.8], [5.17, 9.72, 0.29], [5.79, 5.52, 6.93], [6.54, 7.64, 2.12], [8.29, 5.84, 8.45], [1.74, 7.03, 7.36], [8.81, 10.22, 7.08], [5.94, 10.12, 6.58], [10.16, 8.17, 8.8], [6.33, 1.71, 0.08], [8.85, 4.84, 2.44], [10.61, 1.86, 6.23], [3.73, 3.45, 4.18], [0.39, 9.24, 0.61]]}}, "density": {"method": "The volume that VASP's r²SCAN+rVV10 gave after the learned potential's quench.", "known_error": "It was 4% from the measured density (root mean square) in 45 oxide glasses and dense films.", "g_per_cm3": 2.51}, "thermal_conductivity": {"method": "Calculated by the harmonic theory of Allen and Feldman, in r²SCAN+rVV10 without spin, by our plane-wave PAW DFT code. That relaxed the cell's atoms again at its volume, to 0.003 eV/Å, and found its force constants by perturbation theory, at 500 eV and Γ. They were interpolated to 4×4×4 wavevectors, with the long-ranged forces of the Born charges. A mode's diffusivity sums its couplings to the others by the heat flux, and we gave that sum's delta function a Gaussian's standard deviation of 1.5 meV, which is four spacings of the lower half of the modes. The modes have Bose–Einstein statistics, and the structure is frozen at every temperature. Anharmonicity, the long free paths of sound waves, any electrons' heat and a film's interfaces are left out.", "known_error": "It usually reads low, and it failed its check on films. For about 55 bulk oxide glasses at room temperature, it gave a median 0.8 of the measured value, and 0.65 to 1.1 for eight in ten. About a quarter of those were measured as diffusivities, which we multiplied by our own heat capacities. For 19 oxide and nitride films the median was 0.8 too, but that range was 0.5 to 1.6, and it predicted the changes between one laboratory's films no better than assuming none. In–Zn and In–Ga–Zn oxides read 0.45 to 0.75, and no oxide of Hf or Zr could be checked. Other temperatures are nearly unchecked, and the cold values can be much lower still, as Si₃N₄'s was at 100 K.", "at_300_k_w_per_m_k": 1.09, "along_x_y_and_z_at_300_k_w_per_m_k": [1.1, 1.09, 1.08], "by_temperature_w_per_m_k": {"100 K": 0.521, "150 K": 0.744, "200 K": 0.898, "250 K": 1.01, "300 K": 1.09, "400 K": 1.2, "500 K": 1.27, "600 K": 1.32}}, "dielectric_response": {"method": "Perturbation theory in r²SCAN+rVV10 by our DFT code, on a shifted 2×2×2 mesh, with the ions' part from the harmonic modes at Γ. One soft mode can dominate that part in a cell.", "known_error": "These weren't themselves checked against measurements. In 356 oxide cells both constants were a median 2% above those of a method in VASP, whose static constant erred by about 25% against measured oxides. That one was 1.6 to 1.8 times too high for five of nine films with much La or Zr, and only 0.4 to 0.6 of the four highest measured constants, those of Nb₂O₅, SrTa₂O₆, LaLuO₃ and a bismuth borate.", "electronic_dielectric_constant": 2.36, "static_dielectric_constant": 4.84, "mean_born_charges_e": {"Al": 2.7, "B": 2.36, "O": -1.66, "Si": 3.28}}, "run_times": ["r²SCAN+rVV10 relaxation, perturbation theory with a field and Allen–Feldman sums in our DFT code (99 atoms): 390 s on 16 vCPUs (AMD EPYC)."]}